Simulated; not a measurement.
{"formula": "TlCoTaS3", "space_group": "P2_1/m", "property": "band gap", "method": {"name": "HSE06, without phonons or spin–orbit coupling", "program": "dft", "known_error": "In our tests on 44 magnetic insulators of 3d metals, HSE06 missed the measured gap, mostly an edge of absorption, by 0.7 eV on average, and was usually too wide."}, "notes": ["The least direct gap is taken within one spin.", "Spin–orbit coupling, which is left out, may narrow or close this gap.", "In our tests on 202 insulators with thallium, it took 0.15 eV off the gap in the median, and up to 1.0.", "HSE06's band edges were sought on its k-mesh, at points where the ground state's bands lie at or near their edges, and where its own levels pointed to a narrower gap. So a place that symmetry doesn't fix is usually taken from those bands, and is only rough.", "HSE06 can open a false gap in a magnetic chalcogenide, pnictide or intermetallic compound of V, Cr, Fe, Co or Ni that is really a metal, or make a real gap far too wide: in one of our tests three times the measured one.", "HSE06 with spin–orbit coupling isn't set up here for magnets.", "Coordinates of k are in the reciprocal axes of the conventional cell.", "The remaining notes are on the crystal's structure and ground state.", "Without a U, r²SCAN can turn an insulating sulfide or selenide with moments into a metal, as r²SCAN did GaV₄S₈ in our tests, though most such metals had no gap in HSE06 either.", "r²SCAN can give a metal moments that are too large, or that the real one lacks, and can choose the wrong order.", "r²SCAN puts the magnetic metals Cr, Fe and Co too low in energy beside many of their compounds, so this crystal's energy above the hull may be too high."], "caution": "The crystal's structure or ground state is in some doubt; see the notes after the results.", "values": {"band_gap_eV": 0.14, "gap_type": "between opposite spins", "valence_top_at": "near k = (0.26, 0.14, −0.19)", "conduction_bottom_at": "near k = (0.29, 0, 0.05)", "least_direct_gap_eV": 0.88, "least_direct_gap_at": "near k = (0.37, 0.15, −0.35)", "band_gap_with_spin_orbit_eV": null}, "structure": {"cell": {"a": 8.03, "b": 3.48, "c": 9.876, "beta": 116.56}, "sites": [["Tl", "2e", 0.2031, 0.25, 0.2049], ["Co", "2e", 0.4185, 0.25, 0.8945], ["Ta", "2e", 0.794, 0.25, 0.3239], ["S", "2e", 0.4146, 0.25, 0.6655], ["S", "2e", 0.7341, 0.25, 0.0638], ["S", "2e", 0.9507, 0.25, 0.6172]], "relaxed_in": "r²SCAN", "starting_structure": "a calculated one from the Alexandria database"}, "ground_state": {"method": "r²SCAN", "program": "dft", "energy_above_hull_meV_per_atom": 23, "band_gap_eV": 0.0, "band_gap_with_spin_orbit_eV": 0.0, "magnetic_order": "ferromagnetic", "kind_of_order_is_decided_in_this_method": false}, "notes_on_the_results": {"notes": ["The valence top is in the minority spin, and the conduction bottom in the other.", "The remaining notes are on the crystal's structure and ground state.", "The magnetic order is undecided, since the lowest states are too close to rank with confidence."]}, "run_times": {"this_property": ["HSE06 single point with band energies, 4 runs (12 atoms, 70 k-points, spin-polarised): from 1.7 min (bands at 11 k-points) to 4.1 min (bands at 17 k-points) on 16 vCPUs (Intel Xeon), summing to 12 min.", "PBEsol+U single point, 2 runs (12 atoms, 15 k-points, spin-polarised): 10 to 12 s each on 4 vCPUs (Intel Xeon).", "PBEsol+U search for the lowest filling of the orbitals (12 atoms, 15 k-points, spin-polarised, light settings): 51 s on 4 vCPUs (Intel Xeon).", "Together these used 3.4 vCPU-hours."]}}